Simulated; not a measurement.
{"formula": "Sr2TbAlSe5", "space_group": "Cmc2_1", "property": "point defect", "of": {"defect": "Tb on Sr's site", "site": ["Sr", "4a", 0, 0.1248, 0.3561]}, "method": {"name": "r²SCAN+rVV10 supercell at one k-point, searched from several starting structures in PBEsol, corrected for its size, and set against HSE06's band edges, with the 4f electrons of Tb held in the core, as many as Tb³⁺ has", "program": "VASP 6.6.1, with our DFT code for the band edges and the permittivity, and pydefect 0.10.1 for the correction", "known_error": "This sort of defect wasn't checked systematically, but donors' levels deeper than 0.1 eV were 0.4 eV from measured ones on average, and anion vacancies' 0.6 eV; any level at which the 4f shell of Tb gains or loses an electron is missing, and so is any charge that needs one; formation energies were 0.5 eV off for Schottky and Frenkel pairs, nearly all in halides, and a like calculation of neutral oxygen vacancies was 0.8 eV off."}, "notes": ["Charges from +1 to −1 were calculated, in a supercell of 54 atoms whose images lie 11.0 Å apart. There, at one mean-value k-point, away from Γ, VASP relaxed eleven defect structures with PBEsol, and then, with r²SCAN+rVV10, the best at each charge that the defect held. A relaxation stops, often at its first step in the second functional, once it is predicted to gain under 4 meV more in the first or 8 meV in the second, and that gain is counted. One that runs out of steps may have up to 50 meV left. The size correction (after Kumagai and Oba) uses a static permittivity of 12.5 to 13.1 by axis. Of two sites it is on the one that is lowest at a charge of +1, by 0.05 eV in PBEsol. Its other charges were started only there, and on another site its levels may differ.", "The remaining notes are on the crystal's structure and ground state.", "Tb is calculated as trivalent, with its 4f electrons held in the core, so their moment and levels are left out. Its PAW file is pslibrary's, regenerated with an added f projector that was set by agreement with VASP.", "The gap in r²SCAN+rVV10 is usually too narrow, but the 4f levels that are left out, above all Pr's and Tb's, can really lie inside a wide gap, and make the real one narrower still."], "caution": "Some of these results are doubtful; see the notes after them.", "structure": {"cell": {"a": 4.088, "b": 18.367, "c": 12.823}, "sites": [["Sr", "4a", 0, 0.1168, 0], ["Sr", "4a", 0, 0.1248, 0.3561], ["Tb", "4a", 0, 0.2064, 0.655], ["Al", "4a", 0, 0.4425, 0.2549], ["Se", "4a", 0, 0.0423, 0.6505], ["Se", "4a", 0, 0.2941, 0.0053], ["Se", "4a", 0, 0.3166, 0.3137], ["Se", "4a", 0, 0.356, 0.6761], ["Se", "4a", 0, 0.4975, 0.9148]], "relaxed_in": "r²SCAN+rVV10", "starting_structure": "a calculated one from the Alexandria database"}, "values": {"host_band_gap_eV": 2.46, "stable_charges": [1, 0], "further_charges_may_be_stable": true, "transition_levels": [{"charges": "+1/0", "above_valence_band_eV": 2.42, "below_conduction_band_eV": 0.04, "kind": "shallow donor"}], "formation_energy_with_fermi_level_at_valence_band_top_eV": {"+1": -1.42, "0": 1.0}, "formation_energy_with_fermi_level_in_mid_gap_eV": -0.19, "growth_for_these_energies": {"favours_the_defect": "most", "chemical_potentials_from_elements_at_0_K_eV": {"Tb": -2.85, "Sr": -2.94}, "in_equilibrium_with": ["the phases into which the crystal would decompose, in its place", "elemental Al", "solid SrSe from the Materials Project", "solid SrAl₂Se₄ from the Materials Project", "solid SrTb₂Se₄ from the Materials Project"]}, "opposite_growth": {"chemical_potentials_from_elements_at_0_K_eV": {"Tb": -5.4, "Sr": -4.65}, "in_equilibrium_with": ["the phases into which the crystal would decompose, in its place", "solid SrSe from the Materials Project", "solid SrTb₂Se₄ from the Materials Project", "solid Tb₈Se₁₅ from the Materials Project"], "adds_to_formation_energy_eV": 0.85}}, "ground_state": {"method": "r²SCAN+rVV10", "program": "our DFT code", "energy_above_hull_meV_per_atom": 8, "magnetic_order_without_4f_moments": "none"}, "notes_on_the_results": {"notes": ["Aligned by the mean electrostatic potential, HSE06's valence-band top lies 0.30 eV below r²SCAN+rVV10's, and its conduction-band bottom 0.13 eV above r²SCAN+rVV10's, whose gap is 2.03 eV with the supercell's settings. The 4f electrons of Tb are held in the core, so any band edge, level or trapping that they would bring is left out. Unless it is said below, a deep level stays put while those edges move, so its depth changes by that edge's shift.", "The level (+1/0) is shallow: no deeper state of its electron was found by a search that began in PBEsol, and a hydrogen-like model with a calculated band mass of 0.44 free-electron masses binds it by roughly 0.037 eV.", "At a charge of +1, it has 7 Se at 2.93 to 3.52 Å, where Sr had 7 Se at 3.10 to 3.57 Å.", "These energies put the crystal 8 meV per atom above its competing phases of other formulas, which is within the functional's error, so it is taken as level with them, which narrows the chemical potentials' range or fixes them.", "At a charge of −1 the extra electrons spread widely from each of the search's usual starting structures that settled in PBEsol, whose conduction band lies too low. So four distorted starting structures were relaxed again at a k-point where that band lies 0.82 eV higher. None gave a settled structure with those electrons localised in the gap. A DX centre isn't ruled out.", "With the Fermi level less than 1.42 eV above the valence-band top its energy is below zero, so it would form until it had pushed the Fermi level back.", "Only the nearest neighbours are listed, so longer bonds may be left out. HSE06 often makes so wide a gap too narrow, by a few tenths of an eV or, in the widest, by over 2 eV, so levels may lie further from one edge or both than is given, and one just inside the true gap may be missed. The edges' error also passes into the formation energies of charged states, and of those with a shallow or localised carrier."]}, "run_times": {"this_property": ["Our DFT code, r²SCAN single point, 2 runs (18 atoms): 32 s (20 k-points) and 84 s (80 k-points) on 4 vCPUs (Intel Xeon).", "Our DFT code, r²SCAN single point with band energies (18 atoms, 20 k-points, bands at 48 k-points): 29 s on 16 vCPUs (Intel Xeon).", "Our DFT code, r²SCAN single point with band energies, 2 runs (18 atoms): 26 s (20 k-points, bands at 9 k-points) and 61 s (81 k-points, bands at 4 k-points) on 4 vCPUs (Intel Xeon).", "Our DFT code, HSE06 single point (18 atoms, 20 k-points): 3.3 min on 16 vCPUs (Intel Xeon).", "Our DFT code, r²SCAN DFPT Γ-point phonons, permittivity and Born charges with their ground state (18 atoms, 40 k-points, 384-point k-mesh for the field's response in a reduced basis): 40 min on 16 vCPUs (Intel Xeon).", "pydefect, finite-size charge corrections, 10 runs: 2 to 4 s each on 4 vCPUs, summing to 28 s.", "Its runs, timed or not, include those on the perfect crystal, and any on an element, but not those behind its hull of competing phases."]}}